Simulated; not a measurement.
{"formula": "La2MgGeO6", "space_group": "R-3", "property": "point defect", "of": {"defect": "Ge on Mg's site"}, "method": {"name": "HSE06 supercell at one k-point, with the atoms held where r²SCAN left them after a search in PBEsol, and corrected for its size", "program": "VASP 6.6.1, with our DFT code for the band gap and the permittivities, and pydefect 0.10.1 for the correction", "known_error": "This sort of defect wasn't checked systematically, but donors' levels deeper than 0.1 eV were 0.3 eV from measured ones on average, and anion vacancies' 0.5 eV."}, "notes": ["Charges from +2 to −2 were calculated, in a supercell of 70 atoms whose images lie 9.5 Å apart. There, at one mean-value k-point, away from Γ, VASP relaxed 16 defect structures with PBEsol, and then, with r²SCAN, the best at each charge that the defect held. A relaxation stops, often at its first step in the second functional, once it is predicted to gain under 4 meV more in the first or 8 meV in the second, and that gain is counted. One that runs out of steps may have up to 50 meV left. The size correction (after Kumagai and Oba) uses a static permittivity of 22 to 33 by axis.", "Only the nearest neighbours are listed, so longer bonds may be left out.", "The remaining notes are on the crystal's structure and ground state.", "The gap in r²SCAN is typically 20 to 30% too narrow, by our tests."], "caution": "Some of these results are doubtful; see the notes after them.", "structure": {"cell": {"a": 5.521, "c": 13.334}, "sites": [["La", "6c", 0, 0, 0.2506], ["Mg", "3a", 0, 0, 0], ["Ge", "3b", 0, 0, 0.5], ["O", "18f", 0.0148, 0.4494, 0.2477]], "relaxed_in": "r²SCAN", "starting_structure": "a measured one from the Crystallography Open Database"}, "values": {"host_band_gap_eV": 6.0, "stable_charges": [2, 0, -2], "transition_levels": [{"charges": "+2/0", "above_valence_band_eV": 4.27, "below_conduction_band_eV": 1.72}, {"charges": "0/-2", "above_valence_band_eV": 5.58, "below_conduction_band_eV": 0.42}]}, "ground_state": {"method": "r²SCAN", "program": "our DFT code", "energy_above_hull_meV_per_atom": 0, "magnetic_order": "none"}, "notes_on_the_results": {"notes": ["VASP then ran HSE06 on five of the defect's structures and on the perfect cell, with the atoms held. Those are the states that were stable in r²SCAN or might become so, and the hybrid hasn't tested any other charge. The valence-band top is the perfect cell's highest level, moved by r²SCAN's step from its k-point to the true top, and the gap of 6.0 eV is HSE06's by our DFT code.", "As the Fermi level rises through the gap, the defect's charge goes from +2 to 0, then −2. (+2/0) lies 4.27 eV above the valence-band top and 1.72 eV below the conduction-band bottom. It takes more than one electron at once (negative U), and there the charge +1 lies 0.49 eV higher. (0/−2) lies 5.58 eV above the valence-band top and 0.42 eV below the conduction-band bottom. It takes more than one electron at once (negative U), and there the charge −1 lies 0.12 eV higher.", "Counting from the valence-band top, the study from r²SCAN's energies, in the same gap, has (+2/0) at 4.32 eV; (0/−2) at 5.55 eV.", "At a charge of +2, it has 6 O at 1.91 Å, where Mg had 6 O at 2.04 Å. At a charge of 0, it has 6 O at 2.14 Å, where Mg had 6 O at 2.04 Å. At a charge of −2, it has 4 O at 2.10 to 2.25 Å, where Mg had 6 O at 2.04 Å (of which 2 O are now 2.58 Å away), and lies 0.5 Å off the site, and one O atom has moved 0.8 Å off its site.", "Much of the conduction-band bottom lies on La, whose 4f levels r²SCAN misplaces, so the defect's levels are less sure than usual.", "HSE06 often makes so wide a gap too narrow, by a few tenths of an eV or, in the widest, by over 2 eV, so levels may lie further from one edge or both than is given, and one just inside the true gap may be missed.", "The remaining notes are on the crystal's structure and ground state.", "The crystal's relaxation began in space group R3 with 10 atoms in the primitive cell, and ended within 0.03 Å of the higher symmetry of space group R-3."]}, "run_times": {"this_property": ["Our DFT code, r²SCAN single point, 2 runs (10 atoms): 4 s (80 k-points) and 6 s (7×7×7 k-mesh) on 4 vCPUs (AMD EPYC).", "Our DFT code, HSE06 single point with band energies (10 atoms, 50 k-points, bands at 3 k-points): 28 s on 16 vCPUs (AMD EPYC).", "Our DFT code, r²SCAN single point with band energies (10 atoms, 162 k-points, bands at 4 k-points): 7 s on 4 vCPUs (AMD EPYC).", "Our DFT code, r²SCAN DFPT Γ-point phonons, permittivity and Born charges with their ground state (10 atoms, 80 k-points, further k-points of its own for the field's response): 17 s on 16 vCPUs (AMD EPYC).", "pydefect, finite-size charge corrections, 20 runs: 2 to 3 s each on 4 vCPUs (AMD EPYC), summing to 47 s.", "Its runs, timed or not, include those on the perfect crystal, and the semilocal search for the defect's structures."]}}